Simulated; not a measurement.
{"formula": "Hf3Zr3NiSn2", "space_group": "P-62m", "property": "electric field gradients and quadrupole couplings", "method": {"name": "r²SCAN", "program": "our DFT code", "known_error": "In our tests on 74 crystals, 83 quadrupole couplings of various elements lay typically 10% from the measured ones, and within 25% four times in five, though small ones can be far off."}, "notes": ["The gradients are for atoms at rest. Vzz is the tensor's principal value of largest size. A coupling is the size of eQVzz/h, for the isotope's tabulated quadrupole moment Q (Stone, IAEA, INDC(NDS)-0833, 2021).", "Spin–orbit coupling is left out, which can move the gradients at and beside Hf and Sn. In our tests it moved some heavy elements' by next to nothing, and Bi's in Bi₂Se₃ by over half.", "The gradient at Ni is less sure than the known error says. In our repeats of gradients over 0.3 × 10²¹ V/m² that passed our other checks, our DFT code's and VASP's sizes differed by over a quarter at 17 of 48 sites of Ni and 12 of 44 of Ir, against 4% of all others."], "caution": "Some of these results are doubtful; see the notes after them.", "values": {"sites": {"Hf": {"Vzz_1e21_V_per_m2": -7.01, "asymmetry": 0.51, "Vzz_axis": "along c", "isotope": "177Hf", "quadrupole_coupling_size_MHz": 571, "highest_NQR_line_MHz": 119}, "Zr": {"Vzz_1e21_V_per_m2": 6.13, "asymmetry": 0.52, "isotope": "91Zr", "quadrupole_coupling_size_MHz": 26.1, "highest_NQR_line_MHz": 7.47}, "Ni": {"Vzz_1e21_V_per_m2": 8.2, "asymmetry": 0.0, "isotope": "61Ni", "quadrupole_coupling_size_MHz": 32.1, "highest_NQR_line_MHz": 16.1}, "Sn": {"Vzz_1e21_V_per_m2": 12.3, "asymmetry": 0.0}}}, "structure": {"cell": {"a": 7.861, "c": 3.551}, "sites": [["Hf", "3f", 0.2395, 0, 0], ["Zr", "3g", 0.6028, 0, 0.5], ["Ni", "1b", 0, 0, 0.5], ["Sn", "2c", "1/3", "2/3", 0]], "relaxed_in": "r²SCAN", "starting_structure": "a guess, made by putting other elements into another crystal's structure, and relaxing or resizing it with learned potentials"}, "ground_state": {"method": "r²SCAN", "program": "our DFT code", "energy_above_hull_meV_per_atom": 0, "magnetic_order": "none"}, "notes_on_the_results": {"notes": ["At Zr, Ni and Sn, a coarser mesh of k-points may change the gradient by up to a quarter, or by 0.04 × 10²¹ V/m² where it is small."]}, "run_times": {"this_property": ["Our DFT code, r²SCAN single point with electric field gradients (9 atoms, 2,783 k-points): 42 s on 16 vCPUs (AMD EPYC).", "Our DFT code, r²SCAN single point with electric field gradients (9 atoms, 1,152 k-points): 56 s on 4 vCPUs (AMD EPYC).", "Together these used 15 vCPU-minutes."]}}